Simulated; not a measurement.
{"formula": "SrMg5Bi4", "space_group": "P-3m1", "property": "electronic permittivity and Born charges", "method": {"name": "HSE06 perturbation theory, with the ions held, on the structure from r²SCAN+rVV10", "program": "dft", "known_error": "In our tests of HSE06 on 19 crystals without moments, the electronic permittivity was typically 2% from the measured one, and at worst 35% too low."}, "notes": ["The structure's stability wasn't tested in HSE06.", "The remaining notes are on the crystal's structure and ground state.", "Without spin–orbit coupling, the gap in r²SCAN+rVV10 of a compound of Pb, Bi or Po can be far wider than the real one, as it is in PbTe and Bi₂Te₃.", "With spin–orbit coupling a gap in r²SCAN+rVV10 is usually too narrow, so it needn't be nearer the real one than the gap without."], "caution": "Some of these results are doubtful; see the notes after them.", "values": {"electronic_permittivity": null, "refractive_index": null, "principal_refractive_indices": null, "birefringence": null, "reflectance_below_the_gap": null, "electronic_polarisability_Å3_per_formula_unit": null, "electronic_permittivity_tensor": null, "born_charges_e": null}, "structure": {"cell": {"a": 4.723, "c": 15.323}, "sites": [["Sr", "1a", 0, 0, 0], ["Mg", "1b", 0, 0, 0.5], ["Mg", "2d", "1/3", "2/3", 0.1981], ["Mg", "2d", "1/3", "2/3", 0.6747], ["Bi", "2d", "1/3", "2/3", 0.3935], ["Bi", "2d", "1/3", "2/3", 0.8673]], "relaxed_in": "r²SCAN+rVV10", "starting_structure": "a calculated one, made by putting other elements into a structure from the Materials Project or the Crystallography Open Database and relaxing it with the learned potential PET-OMat"}, "ground_state": {"method": "r²SCAN+rVV10", "program": "dft", "energy_above_hull_meV_per_atom": 4, "magnetic_order": "none"}, "notes_on_the_results": {"notes": ["Those differ slightly, which adds to the error of any difference between the runs, and can by itself fail a check.", "The numbers that follow are only as calculated, and are too unsure to count as results. The response to a field didn't converge with the k-points of our usual mesh, and no finer one was run.", "Electronic permittivity ε∞, with the ions held: 11.69 in the plane of a and b and 11.88 along c, with a mean of 11.76. Well below the gap and above the vibrations, the mean gives a refractive index of 3.429, and the birefringence is 0.027, with the higher index for a field along c.", "Born charges in e, as means over directions: Sr +2.69 (principal values +2.17, +2.17 and +3.75), Mg1 +3.18 (principal values +2.57, +3.49 and +3.49), Mg2 +1.60, Mg3 +1.94, Bi1 −3.30 (principal values −3.59, −3.59 and −2.71), Bi2 −3.18 (principal values −3.71, −2.91 and −2.91).", "Where the gap without exact exchange is narrow or closed, as it is here, HSE06's electronic permittivity can be far off.", "Spin–orbit coupling closes the gap in r²SCAN+rVV10, so these values, which leave it out, may be far off."]}, "run_times": {"this_property": ["HSE06 single point (10 atoms, 36 k-points): 15 s on 16 vCPUs (AMD EPYC).", "HSE06 DFPT permittivity and Born charges with their ground state (10 atoms, 36 k-points): 6.6 min on 32 vCPUs (AMD EPYC).", "r²SCAN DFPT permittivity and Born charges with their ground state (10 atoms, 36 k-points): 36 s on 16 vCPUs (AMD EPYC).", "r²SCAN DFPT permittivity and Born charges with their ground state (10 atoms, 144 k-points, 864-point k-mesh for the density and further k-points of its own for the field's response): 2.0 min on 16 vCPUs (AMD EPYC).", "Together these used 4.3 vCPU-hours."]}}